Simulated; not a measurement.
{"formula": "Sr2MoO5", "space_group": "P1", "property": "Seebeck coefficient against doping and temperature", "of": {"carriers": "holes"}, "method": {"name": "Boltzmann equation at a constant relaxation time, on HSE06's bands with spin–orbit coupling, as our own script fitted them to its levels and r²SCAN's", "program": "The DFT code and BoltzTraP2 26.3.1", "known_error": "In our only tests with gaps over 1 eV in r²SCAN, on three oxides and TiCoSb, whose gaps reach 2.2 eV, it fell short of all 14 measured coefficients, typically by a third. Our checks add no k-points between the lines that a note describes, so a value can occasionally be off by several times what they show, above all where many bands cross near an edge, as in a supercell."}, "notes": ["Each mass is that of one parabolic band with as many holes and the same conductivity or Seebeck coefficient.", "While one sign of carrier conducts, the coefficient depends on how the relaxation time changes with energy, and not on its length. The second set of values has scattering in proportion to the density of states, which in doped crystals missed measurements by more, nearly always falling short, and sometimes had the wrong sign.", "Doping only moves the Fermi level in the static crystal's bands, which is crude at 10²¹ per cm³. Phonon drag and polarons are left out, and whether the crystal can be so doped or so heated isn't calculated.", "The remaining notes are on the crystal's structure and ground state.", "The gap in r²SCAN is typically 20 to 30% too narrow, by our tests."], "caution": "Some of these results are doubtful; see the notes after them.", "structure": {"cell": {"a": 4.094, "b": 11.025, "c": 11.653, "alpha": 90.01, "beta": 90.03, "gamma": 90.13}, "sites": [["Sr", "1a", 0, 0, 0], ["Sr", "1a", 0.0018, 0.4998, 0.9296], ["Sr", "1a", 0.0087, 0.0083, 0.6485], ["Sr", "1a", 0.4815, 0.2941, 0.5], ["Sr", "1a", 0.4857, 0.2852, 0.1486], ["Sr", "1a", 0.4863, 0.7937, 0.43], ["Sr", "1a", 0.4991, 0.7855, 0.7813], ["Sr", "1a", 0.9906, 0.5084, 0.2809], ["Mo", "1a", 0.4266, 0.7272, 0.0953], ["Mo", "1a", 0.5748, 0.2271, 0.8344], ["Mo", "1a", 0.9138, 0.0664, 0.3347], ["Mo", "1a", 0.9155, 0.5668, 0.5953], ["O", "1a", 0.001, 0.8996, 0.8266], ["O", "1a", 0.0043, 0.2211, 0.8363], ["O", "1a", 0.4843, 0.0722, 0.3364], ["O", "1a", 0.486, 0.5731, 0.5936], ["O", "1a", 0.4944, 0.3943, 0.3265], ["O", "1a", 0.4941, 0.1672, 0.6947], ["O", "1a", 0.4956, 0.1366, 0.9606], ["O", "1a", 0.5008, 0.8846, 0.0755], ["O", "1a", 0.5019, 0.3845, 0.8539], ["O", "1a", 0.5049, 0.6365, 0.9692], ["O", "1a", 0.5056, 0.6674, 0.235], ["O", "1a", 0.507, 0.8942, 0.6032], ["O", "1a", 0.9861, 0.4092, 0.5759], ["O", "1a", 0.9912, 0.3993, 0.1029], ["O", "1a", 0.9888, 0.9092, 0.3545], ["O", "1a", 0.9917, 0.1572, 0.4608], ["O", "1a", 0.9939, 0.6569, 0.4688], ["O", "1a", 0.9969, 0.7211, 0.0933], ["O", "1a", 0.9951, 0.1265, 0.1951], ["O", "1a", 0.9984, 0.6268, 0.7348]], "relaxed_in": "r²SCAN", "starting_structure": "a calculated one from the Alexandria database"}, "values": {"net_doping_per_cm3": [1e+18, 1e+19, 1e+20, 1e+21], "seebeck_coefficient_microvolt_per_K": {"300 K": [784, 586, 386, 180], "600 K": [823, 624, 426, 226], "900 K": [855, 657, 458, 260]}, "seebeck_coefficient_with_scattering_by_density_of_states_microvolt_per_K": {"300 K": [790, 592, 392, 183], "600 K": [828, 630, 431, 232], "900 K": [870, 672, 473, 276]}, "seebeck_coefficient_by_axis_microvolt_per_K": {"best conducting": {"300 K": [784, 585, 386, 180], "600 K": [822, 623, 424, 224], "900 K": [854, 655, 457, 258]}, "second": {"300 K": [null, null, null, null], "600 K": [null, null, null, null], "900 K": [null, null, null, null]}, "third": {"300 K": [null, null, null, null], "600 K": [null, null, null, null], "900 K": [null, null, null, null]}}, "conductivity_over_relaxation_time_1e18_per_ohm_m_s": {"300 K": [0.0025, 0.025, 0.25, 2.4], "600 K": [0.0016, 0.016, 0.15, 1.4], "900 K": [0.0011, 0.011, 0.11, 1.0]}, "conductivity_over_relaxation_time_by_axis_1e18_per_ohm_m_s": {"best conducting": {"300 K": [0.0075, 0.075, 0.74, 7.1], "600 K": [0.0045, 0.045, 0.45, 4.2], "900 K": [0.0031, 0.031, 0.31, 2.9]}, "second": {"300 K": [null, null, null, null], "600 K": [null, null, null, null], "900 K": [null, null, null, null]}, "third": {"300 K": [null, null, null, null], "600 K": [null, null, null, null], "900 K": [null, null, null, null]}}, "fermi_level_below_the_valence_band_top_eV": {"300 K": [-0.19, -0.13, -0.07, -0.01], "600 K": [-0.43, -0.31, -0.19, -0.06], "900 K": [-0.68, -0.5, -0.32, -0.14]}, "conductivity_mass_in_electron_masses": {"300 K": [11, 11, 11, 12], "600 K": [18, 18, 18, 20], "900 K": [26, 26, 27, 28]}, "seebeck_mass_in_electron_masses": {"300 K": [9.5, 9.5, 9.4, 8.1], "600 K": [6.4, 6.4, 6.4, 6.0], "900 K": [5.5, 5.5, 5.5, 5.3]}, "highest_power_factor_over_relaxation_time_1e10_W_per_m_K2_s": {"300 K": 7.9, "600 K": 7.4, "900 K": 6.8}, "doping_at_that_power_factor_per_cm3": {"300 K": 9e+20, "600 K": 1e+21, "900 K": 1e+21}, "seebeck_coefficient_at_that_power_factor_microvolt_per_K": {"300 K": 194, "600 K": 226, "900 K": 260}, "gap_of_these_bands_eV": 3.19}, "ground_state": {"method": "r²SCAN", "program": "dft", "energy_above_hull_meV_per_atom": 69, "magnetic_order": "none"}, "notes_on_the_results": {"notes": ["The holes are so heavy that they may hop rather than move in bands, which the calculation assumes.", "The bands are r²SCAN's, corrected by a fit to HSE06's own levels at 34 k-points. Near the edges the fit misses a point that is left out of it by about 3 meV, on average.", "The bands have a gap of 3.19 eV, against a gap of 2.16 eV in r²SCAN with spin–orbit coupling.", "Within 0.3 eV of their top, the valence bands have maxima at the zone-boundary point k = (0.5, −0.5, 0) (one valley, shared by 3 bands), at the zone-boundary point k = (0.5, 0, −0.5) (one valley, 0.02 eV lower), at the zone-boundary point k = (0.5, 0, 0) (one valley, 0.14 eV lower), at the zone-boundary point k = (0.5, 0, −0.5) (one valley, 0.15 eV lower) and further off at other points. Here k is in the reciprocal axes of the conventional cell. Valleys with a barrier of under 15 meV between them count as one. Where two bands cross, the interpolation can make the crossing look like a valley.", "The sums count the calculated bands' states within 1.2 eV of the band edges, with BoltzTraP2's limit on the Fermi function's argument (fd._FD_XMAX) set to 60. For the second set, our script finds the mean squared velocity at each energy in bins of 0.005 meV, on up to eight randomly shifted k-meshes.", "BoltzTraP2 interpolated the bands from 484 k-points that symmetry leaves distinct, and misses further points near the edges by about 1 meV. The crystal's lattice planes lie up to 11.7 Å apart, so each k-point near a band edge was put on a line of 16 across the zone, at right angles to those planes. As a check, the sums were repeated with lines of half as many, and with a Fourier series that is smoother from one line to the next, each time with other random shifts. That changes the given tables of Seebeck coefficients and conductivities by 3% or less, with a coefficient's size taken as at least 86 μV/K and at most 500. Any that it changes by over 5%, or doesn't give, is null, as is an axis's coefficient wherever its conductivity is. So is any mass or power factor that rests on one, or itself changes by over 10%, or whose best doping isn't settled. The values along an axis are null wherever it conducts under 2% as well as the best, since the fit's errors of a few meV can exceed the bands' own dispersion along it.", "The values without an axis are for grains of all orientations side by side. In so low a symmetry the axes are the conductivity's principal ones, which are found anew at each doping and temperature. It can conduct under 5% as well along the second and along the third as it does at best, so the coefficient there is of little use.", "The highest power factor is sought among the dopings of 10¹⁷ to 10²¹ per cm³ that give the coefficient the carriers' own sign, and leave the Fermi level within 0.5 eV of the gap. At 600 and 900 K it is still rising at one of those limits."]}, "run_times": {"this_property": ["r²SCAN+SOC single point with band energies, 5 runs (32 atoms, 16 k-points): from 41 s (bands at 13 k-points) to 2.0 min (bands at 42 k-points) on 16 vCPUs, summing to 7.8 min.", "Gaussian-process model of a hybrid's correction to the bands, 3 runs: 1 to 2 s each on 4 vCPUs (AMD EPYC), summing to 5 s.", "HSE06+SOC single point with band energies, 4 runs (32 atoms, 6 k-points, light settings): from 4.5 min (bands at 6 k-points) to 11 min (bands at 9 k-points) on 32 vCPUs (Intel Xeon), summing to 27 min.", "r²SCAN+SOC single point with band energies, 7 runs (32 atoms, 16 k-points): from 1.9 min to 7.8 min (both of those: bands at 58 k-points) on 16 vCPUs (Intel Xeon), summing to 32 min.", "BoltzTraP2, band interpolation and Boltzmann transport, 3 runs (32 atoms, 40 bands): from 19 s (244 irreducible k-points) to 37 s (484 irreducible k-points) on 4 vCPUs (AMD EPYC), summing to 90 s.", "BoltzTraP2, band interpolation and search for valleys (32 atoms, 40 bands, 86 irreducible k-points): 3 s on 4 vCPUs (AMD EPYC).", "Together these used 25 vCPU-hours."]}}